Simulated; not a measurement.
{"formula": "Fr3PaTe8", "space_group": "I-42m", "property": "relaxed structure and formation energy", "method": {"name": "r²SCAN+rVV10", "program": "dft", "known_error": "On compounds of Pa to Cm in our tests, with or without rVV10, it missed over 50 measured formation enthalpies by 0.07 to 0.08 eV per atom and 147 volumes by 2.2% on average."}, "notes": ["A learned potential took the relaxation's first steps, and DFT finished it. No distortion of lower symmetry was looked for, except any that an order of spins or orbitals brings, so the crystal may be unstable against one.", "The values with spin–orbit coupling rest on a further run, with no atom moved. All the others leave it out. With Pa to Cm we haven't tested the coupling's effect on the formation energy against measurement, and it can differ much between functionals and between programs.", "The hull is built from a list of measured and predicted phases of these elements, in the same method. Most of those were relaxed by a learned potential and then loosely by DFT, which in a few left the potential's cell as it was.", "A label such as Fr1 counts that element's sites, in the structure's order.", "Our list of phases has no other structure of this formula, so none was compared.", "Nearly all the compounds of Fr from which the hull is built are copies of like elements' compounds, so a missing competing phase is likelier than usual.", "Few compounds of Pa have been made, so a missing competing phase is likelier than usual.", "Francium and protactinium have no stable isotopes, so this crystal is radioactive.", "Without spin–orbit coupling, a narrow gap in r²SCAN+rVV10 of a compound of Sb, Te, Hg or Tl can be too wide as well as too narrow.", "With spin–orbit coupling a gap in r²SCAN+rVV10 is usually too narrow, so it needn't be nearer the real one than the gap without."], "values": {"formation_energy_eV_per_atom": -0.843, "energy_above_hull_meV_per_atom": 3, "band_gap_eV": 1.03, "gap_is_direct": false, "least_direct_gap_eV": 1.08, "density_g_per_cm3": 5.87, "volume_Å3_per_atom": 45.29, "magnetic_order": "none", "formation_energy_with_spin_orbit_eV_per_atom": -0.851, "band_gap_with_spin_orbit_eV": 0.88, "least_direct_gap_with_spin_orbit_eV": 0.92, "dimensions_of_bonding": 3, "is_polar": false, "nearest_neighbours_Å": {"Te–Te": 2.76, "Pa–Te": 3.04, "Fr–Te": 3.72}, "neighbours": {"Fr1": "8 Te (4 at 3.72 and 4 at 3.88 Å)", "Fr2": "12 Te (4 at 3.86, 4 at 4.42 and 4 at 4.55 Å)", "Pa": "8 Te (4 at 3.04 and 4 at 3.12 Å)", "Te1": "1 Te at 2.76 Å, 1 Pa at 3.04 Å and 3 Fr (1 at 3.72 and 2 at 3.86 Å)", "Te2": "1 Te at 2.76 Å, 1 Pa at 3.12 Å and 5 Fr (1 at 3.88, 2 at 4.42 and 2 at 4.55 Å)"}, "lowest_mixture_of_other_formulas": [{"formula": "FrPa2Te6", "space_group": "Amm2", "share_of_atoms": 0.375, "formation_energy_eV_per_atom": -1.024, "structure_is_by_analogy": true}, {"formula": "Fr2Te5", "space_group": "Cmcm", "share_of_atoms": 0.365, "formation_energy_eV_per_atom": -0.648, "structure_is_by_analogy": true}, {"formula": "Fr2Te3", "space_group": "Cmc2_1", "share_of_atoms": 0.26, "formation_energy_eV_per_atom": -0.869, "structure_is_by_analogy": true}], "energy_above_that_mixture_meV_per_atom": 3}, "structure": {"cell": {"a": 9.883, "c": 11.13}, "sites": [["Fr", "2a", 0, 0, 0], ["Fr", "4d", 0, 0.5, 0.25], ["Pa", "2b", 0, 0, 0.5], ["Te", "8i", 0.1365, 0.1365, 0.2868], ["Te", "8i", 0.2228, 0.2228, 0.5094]], "relaxed_in": "r²SCAN+rVV10", "before_relaxation": {"source": "a guess, made by putting other elements into another crystal's structure, with its cell estimated from like compounds, by learned potentials and a fit to DFT's volumes", "space_group": "I-42m", "cell": {"a": 10.071, "c": 11.404}, "sites": [["Fr", "2a", 0, 0, 0], ["Fr", "4d", 0, 0.5, 0.25], ["Pa", "2b", 0, 0, 0.5], ["Te", "8i", 0.139, 0.139, 0.2903], ["Te", "8i", 0.2216, 0.2216, 0.5129]]}}, "notes_on_the_results": {"notes": ["The formation energy is relative to bcc Fr (a calculated form, as the solid has never been made), tetragonal Pa and trigonal Te.", "The relaxed crystal is itself among the listed phases, one built by analogy with a form of Cs₃PaTe₈.", "No moments survive from a start with parallel spins.", "The band gap is indirect, from the zone-boundary point k = (0.5, 0.5, 0) to Γ. The least direct gap lies at the zone-boundary point k = (0.5, 0.5, 0). Here k is in the reciprocal axes of the conventional cell."]}, "run_times": {"relaxation_and_ground_state": ["The learned potential PET-MAD, first guess at the structure, which DFT may not use (12 atoms): 12 s on 4 vCPUs (AMD EPYC).", "r²SCAN+rVV10 single point, 2 runs (12 atoms, 16 k-points): 45 s and 3.4 min (spin-polarised) on 4 vCPUs (Intel Xeon).", "r²SCAN+rVV10 relaxation, 2 runs (12 atoms): 20 s (72 k-points, 2 steps) and 2.3 min (32 k-points, 7 steps) on 16 vCPUs.", "r²SCAN+rVV10 single point with band energies, 2 runs (12 atoms, 16 k-points): 55 s (bands at 29 k-points) and 79 s (bands at 38 k-points) on 16 vCPUs (Intel Xeon).", "r²SCAN+rVV10 single point with band energies (12 atoms, 16 k-points, bands at 15 k-points): 79 s on 4 vCPUs (Intel Xeon).", "r²SCAN+rVV10+SOC single point with band energies, 2 runs (12 atoms, 16 k-points): 2.0 min (bands at 8 k-points) and 6.4 min (with a search for the band edges over many further k-points) on 16 vCPUs.", "Together these used 3.9 vCPU-hours."]}}